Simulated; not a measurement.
{"material": "Ni(111) on Sc₂Si₂O₇(110) (thortveitite structure)", "family": "metal films on oxides and halides", "design": {"metal": "Ni(111)", "substrate": "Sc2Si2O7(110)"}, "interface": "Ni(111) on Sc₂Si₂O₇(110) (thortveitite structure)", "metal_structure": "fcc", "model": "A clean film on a clean face, at 0 K. It is strained to a common cell with at least six of its atoms to a layer, and never to a smaller one or a multiple of that, even where the two lattices match, so it usually meets the face at many different sites. The work of adhesion is the work to part them, or twice the metal's surface energy if that is less. The contact angle follows from it by the Young–Dupré equation.", "method": "r²SCAN+rVV10 with PAW at 450 eV, in the DFT code. The learned potential PET-MAD searched for the face's reconstruction and the film's placing, and DFT relaxed the lowest that it found, with the ceramic's lower half held and the film's outer layers rigid. There is no dipole correction. Each material's crystal and surface energy, and an insulator's band edges, were calculated once beforehand, and aren't among this design's timed runs.", "check_against_measurements": {"summary": "The work of adhesion was compared with published wetting, mostly read at second hand (Harding 1970, Ogino 1973, Li 1992, Gladkikh 2015, and others). Nearly all is of liquid drops, whose works were divided by 0.78, the median ratio of the liquids' measured tensions to the calculated surface energies. On 46 pairs, changes were 0.73 J/m² off, against 0.84 for predicting none, but changes of substrate alone were no better than predicting none, and Fe, Co and Ni on silica came out about 1 J/m² too low. So the least change is supported only for a change of metal. A single contact angle, fitted to all pairs, does better, at 0.60. Pairs that reacted in the laboratory were left out, though some are allowed here, such as Ti on MgO. The angle was not scored, and the height and the barrier are unchecked. Three pairs that were found later, on Y₂O₃ and BaTiO₃, were missed by 0.4 to 0.6 J/m², and leave those figures nearly as they are. Only 16 of the listed crystals were compared, so the rest are unchecked, as are films of Sb, Bi and compounds.", "properties": {"work of adhesion": {"bar": "missed, with an error in a change of 0.73 J/m² where at most 0.45 was allowed, and 73% of signs right where 80% were needed", "least_change_taken_as_resolved": "0.8 J/m²"}}, "failed": {"a work of adhesion's change between two substrates": "an error in a change of 0.68 J/m², against a bar of 0.45 and 0.60 for predicting no change"}}, "warnings": ["The pair was screened for reactions by a potential with no spin, which can miss this metal's."], "work_of_adhesion_J_per_m2": 1.06, "work_to_part_J_per_m2": 1.06, "work_to_part_before_sides_relax_J_per_m2": 1.43, "work_to_part_by_PET_MAD_J_per_m2": 0.81, "given_back_as_sides_relax_J_per_m2": {"film": 0.17, "ceramic": 0.2}, "contact_angle_degrees": 125, "metal_surface_energy_J_per_m2": 2.47, "ceramic_surface_energy_mean_of_both_faces_J_per_m2": 1.24, "first_layer_above_highest_ceramic_atom_angstrom": 2.03, "first_layer_to_nearest_ceramic_atom": {"Ni–O": {"least_angstrom": 1.99, "mean_angstrom": 2.61, "film_atoms": 10, "film_atoms_near_the_least": 4, "near_means_within_angstrom": 0.35}, "Ni–Sc": {"least_angstrom": 2.66, "mean_angstrom": 3.18, "film_atoms": 10, "film_atoms_near_the_least": 2, "near_means_within_angstrom": 0.35}, "Ni–Si": {"least_angstrom": 3.03, "mean_angstrom": 3.6, "film_atoms": 10, "film_atoms_near_the_least": 4, "near_means_within_angstrom": 0.35}}, "in_the_top_angstrom_of_a_cell_of_the_bare_face": "2 O, 1 Sc and 1 Si", "area_angstrom2": 49.5, "film_principal_strains": [0.0009, -0.0493], "angle_as_laid_between_film_shortest_in_plane_bond_and_face_shortest_repeat_degrees": 0.0, "k_mesh": [6, 3, 1], "electron_barrier_with_HSE06_edges_eV": 2.11, "ceramic_HSE06_gap_on_its_mesh_eV": 6.42, "barrier_range_over_the_middle_atoms_eV": 0.42, "barrier_definition": "The bulk's HSE06 conduction edge, lined up on the electrostatic potential at the slab's middle atoms, less the slab's r²SCAN+rVV10 Fermi level. The range is the span of those atoms' line-ups. That span is between single sites of a thin, relaxed slab, and isn't the mean's error. In 173 test designs the innermost atoms alone moved the mean by at most about 0.25 eV.", "bulk_HSE06_and_r2SCAN_edges_seconds_on_16_CPUs": 15, "crystals": ["Sc₂Si₂O₇ is indexed in C2/m, with a = 6.503 Å, b = 8.477 Å, c = 4.677 Å, β = 102.8°, as DFT relaxed it. It started from the Crystallography Open Database's entry 1528085, which PET-MAD relaxed first."], "structure_relaxed_by_PET_MAD": {"cell_angstrom": [[4.677, 0.0, 0.0], [-1.436, 10.587, 0.0], [0.0, 0.0, 28.293]], "elements": ["O", "O", "O", "O", "Sc", "Sc", "Si", "Si", "O", "O", "O", "O", "O", "O", "Si", "Si", "Sc", "Sc", "O", "O", "O", "O", "O", "O", "O", "O", "Sc", "Sc", "Si", "Si", "O", "O", "O", "O", "O", "O", "Si", "Si", "Sc", "Sc", "O", "O", "O", "O", "Ni", "Ni", "Ni", "Ni", "Ni", "Ni", "Ni", "Ni", "Ni", "Ni", "Ni", "Ni", "Ni", "Ni", "Ni", "Ni", "Ni", "Ni", "Ni", "Ni", "Ni", "Ni", "Ni", "Ni", "Ni", "Ni", "Ni", "Ni", "Ni", "Ni", "Ni", "Ni", "Ni", "Ni", "Ni", "Ni", "Ni", "Ni", "Ni", "Ni"], "positions_angstrom": [[1.782, 2.841, 5.71], [1.063, 8.134, 5.71], [0.089, 0.569, 5.5], [-0.63, 5.862, 5.5], [2.635, 4.608, 6.15], [1.917, 9.902, 6.15], [1.006, 1.584, 6.372], [0.288, 6.877, 6.372], [2.092, 0.571, 7.137], [1.374, 5.864, 7.137], [0.073, 2.179, 7.575], [-0.645, 7.473, 7.575], [3.24, 4.307, 8.031], [2.522, 9.6, 8.031], [4.132, 3.122, 8.72], [3.414, 8.415, 8.72], [2.526, 0.227, 9.165], [1.808, 5.521, 9.165], [0.653, 3.803, 9.593], [-0.065, 9.096, 9.593], [3.183, 2.132, 9.595], [2.465, 7.425, 9.595], [1.135, 0.97, 10.622], [0.432, 6.275, 10.579], [2.916, 4.642, 10.753], [2.199, 9.932, 10.787], [1.776, 2.904, 11.062], [1.063, 8.194, 11.106], [-0.487, 5.305, 11.511], [-1.2, 10.575, 11.564], [0.396, 4.179, 12.285], [-0.303, 9.443, 12.325], [4.318, 0.978, 12.702], [3.601, 6.366, 12.578], [2.221, 2.554, 13.053], [1.568, 7.862, 13.172], [3.328, 1.613, 13.794], [2.691, 6.859, 13.809], [1.081, 3.83, 14.212], [0.38, 9.138, 14.295], [4.193, 2.648, 14.69], [3.654, 7.739, 14.769], [2.582, 0.438, 14.618], [2.082, 5.553, 14.557], [4.612, 13.684, 16.84], [4.684, 9.444, 16.899], [5.791, 11.499, 16.585], [2.281, 13.652, 16.553], [4.783, 5.214, 16.809], [5.894, 7.351, 16.822], [2.348, 9.432, 16.798], [3.476, 11.543, 16.843], [2.43, 5.229, 16.518], [3.574, 7.36, 16.662], [3.359, 12.92, 18.785], [3.464, 8.643, 18.798], [4.576, 10.797, 18.826], [5.717, 12.865, 18.732], [3.539, 4.408, 18.678], [4.683, 6.549, 18.784], [5.818, 8.654, 18.826], [2.234, 10.782, 18.768], [5.901, 4.442, 18.789], [2.365, 6.516, 18.724], [2.174, 12.138, 20.792], [2.28, 7.903, 20.792], [3.396, 10.02, 20.792], [4.512, 12.138, 20.792], [2.387, 3.668, 20.792], [3.503, 5.785, 20.792], [4.619, 7.903, 20.792], [5.735, 10.02, 20.792], [4.726, 3.668, 20.792], [5.841, 5.785, 20.792], [4.476, 13.549, 22.793], [4.583, 9.314, 22.793], [5.699, 11.432, 22.793], [2.138, 13.549, 22.793], [4.69, 5.08, 22.793], [5.806, 7.197, 22.793], [2.245, 9.314, 22.793], [3.361, 11.432, 22.793], [2.352, 5.08, 22.793], [3.468, 7.197, 22.793]]}, "structure_relaxed_by_DFT": {"cell_angstrom": [[4.677, 0.0, 0.0], [-1.436, 10.587, 0.0], [0.0, 0.0, 28.293]], "elements": ["O", "O", "O", "O", "Sc", "Sc", "Si", "Si", "O", "O", "O", "O", "O", "O", "Si", "Si", "Sc", "Sc", "O", "O", "O", "O", "O", "O", "O", "O", "Sc", "Sc", "Si", "Si", "O", "O", "O", "O", "O", "O", "Si", "Si", "Sc", "Sc", "O", "O", "O", "O", "Ni", "Ni", "Ni", "Ni", "Ni", "Ni", "Ni", "Ni", "Ni", "Ni", "Ni", "Ni", "Ni", "Ni", "Ni", "Ni", "Ni", "Ni", "Ni", "Ni", "Ni", "Ni", "Ni", "Ni", "Ni", "Ni", "Ni", "Ni", "Ni", "Ni", "Ni", "Ni", "Ni", "Ni", "Ni", "Ni", "Ni", "Ni", "Ni", "Ni"], "positions_angstrom": [[1.782, 2.841, 5.71], [1.063, 8.134, 5.71], [0.089, 0.569, 5.5], [-0.63, 5.862, 5.5], [2.635, 4.608, 6.15], [1.917, 9.902, 6.15], [1.006, 1.584, 6.372], [0.288, 6.877, 6.372], [2.092, 0.571, 7.137], [1.374, 5.864, 7.137], [0.073, 2.179, 7.575], [-0.645, 7.473, 7.575], [3.24, 4.307, 8.031], [2.522, 9.6, 8.031], [4.132, 3.122, 8.72], [3.414, 8.415, 8.72], [2.526, 0.227, 9.165], [1.808, 5.521, 9.165], [0.653, 3.803, 9.593], [-0.065, 9.096, 9.593], [3.183, 2.132, 9.595], [2.465, 7.425, 9.595], [1.129, 0.977, 10.587], [0.429, 6.274, 10.536], [2.91, 4.638, 10.732], [2.193, 9.931, 10.763], [1.768, 2.907, 11.071], [1.05, 8.195, 11.113], [-0.501, 5.326, 11.484], [-1.216, 10.597, 11.542], [0.371, 4.208, 12.276], [-0.317, 9.476, 12.31], [4.287, 1.046, 12.63], [3.578, 6.452, 12.478], [2.185, 2.57, 13.058], [1.534, 7.87, 13.154], [3.307, 1.622, 13.768], [2.682, 6.868, 13.751], [1.039, 3.844, 14.206], [0.349, 9.149, 14.281], [4.174, 2.63, 14.687], [3.64, 7.731, 14.715], [2.593, 0.431, 14.581], [2.107, 5.537, 14.462], [4.602, 13.674, 16.863], [4.684, 9.42, 16.9], [5.786, 11.486, 16.606], [2.262, 13.639, 16.574], [4.787, 5.195, 16.832], [5.899, 7.33, 16.846], [2.342, 9.411, 16.828], [3.469, 11.526, 16.851], [2.432, 5.213, 16.502], [3.576, 7.333, 16.659], [3.379, 12.907, 18.804], [3.486, 8.647, 18.819], [4.606, 10.798, 18.817], [5.731, 12.886, 18.756], [3.572, 4.417, 18.689], [4.702, 6.548, 18.802], [5.834, 8.66, 18.843], [2.263, 10.79, 18.792], [5.923, 4.436, 18.813], [2.376, 6.526, 18.744], [2.201, 12.153, 20.824], [2.308, 7.918, 20.824], [3.423, 10.036, 20.824], [4.539, 12.153, 20.824], [2.414, 3.683, 20.824], [3.53, 5.801, 20.824], [4.646, 7.918, 20.824], [5.762, 10.036, 20.824], [4.753, 3.683, 20.824], [5.868, 5.801, 20.824], [4.503, 13.564, 22.825], [4.61, 9.33, 22.825], [5.726, 11.447, 22.825], [2.165, 13.564, 22.825], [4.717, 5.095, 22.825], [5.833, 7.212, 22.825], [2.272, 9.33, 22.825], [3.388, 11.447, 22.825], [2.379, 5.095, 22.825], [3.494, 7.212, 22.825]]}, "run_times": ["search of a film's placings with PET-MAD (84 atoms): 77 s on 16 vCPUs (AMD EPYC).", "r²SCAN+rVV10 relaxation of a slab, 5 runs (40 to 84 atoms): 78 to 1,085 s each on 16 vCPUs (AMD EPYC, Intel Xeon).", "r²SCAN+rVV10 levels of a slab (84 atoms): 237 s on 16 vCPUs (AMD EPYC)."]}